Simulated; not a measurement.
{"material": "amorphous SiO₂/largely crystalline HfO₂ with an oxide layer of 75% Ba and 25% Ag", "family": "dipole layers between amorphous silica and largely crystalline hafnia", "design": {"dopant": "Ba", "codopant": "Ag", "share": 25}, "added_cations_1e14_per_cm2": {"Ag": 1.81, "Ba": 5.44}, "method": "Learned potentials made this structure. NEP89 quenched the two films, and PET-MAD relaxed them, and then, with every mass set to 25 u, melted the middle of the stack at 5000 K, held it at 3200 K for 4.5 ps, cooled it to 1400 K in 9 ps and then to 100 K, and relaxed it. r²SCAN at 500 eV (PAW, Γ point, dipole correction) then relaxed it for up to 12 steps, towards 0.12 eV/Å. Atoms tagged 0 stayed where the potentials put them, and those tagged 2 moved as one body. The undoped stacks' and crystalline oxides' values were calculated beforehand in the DFT code, with the same PAW files. A threshold shift is the vacuum step of a blank, which is the same stack with a layer of HfO₂, less this stack's.", "check_against_measurements": "This method missed its check: for six elements, differences between mean shifts were 0.32 V off, where 0.25 was allowed and predicting no change gives 0.44. That supports a large change's direction, and not its size. The other quantities are unchecked. No measured shift was compared for Ag. No measured shift was compared for Ba.", "limits": "There is no silicon channel, gate metal or fixed charge, and the layer was put at the interface by hand. The potentials have no explicit long-range electrostatics. PET-MAD's energies favour large dipoles more than r²SCAN's do, so it probably exaggerates differences between layers. The slab's free faces can set its gap. The melt's height is fixed by an assumed volume for each oxide, which the added thickness mostly repeats.", "note": "This is one small glass. Its step scatters from glass to glass by 0.6 to 1.2 V, depending on the layer, so only the mean of many is a prediction. A state's shares are as the DFT code divides it among the atoms, and another division would give other shares.", "zero_of_the_shifts": "The blank only adds HfO₂ to HfO₂, which should shift nothing, yet its vacuum step lies 0.26 ± 0.05 V from that of the stack with no layer, for an unknown cause. So the zero of these shifts is unsure by about that much, and those from the blank were mostly more negative than the measured ones.", "threshold_shift_of_all_cells_V": {"mean": -1.365, "standard_error": 0.095, "cells": 126, "mean_from_the_stack_with_no_layer": -1.102}, "r2SCAN": {"vacuum_step_hafnia_less_silica_eV": -1.67, "slab_gap_eV": 2.914, "highest_filled_state_shares": {"O": 0.49, "Si": 0.02, "Hf": 0.01, "Ag": 0.47, "Ba": 0.01}, "lowest_empty_state_shares": {"O": 0.45, "Si": 0.03, "Hf": 0.08, "Ag": 0.28, "Ba": 0.17}, "threshold_shift_V": -0.274, "largest_force_left_eV_per_angstrom": 1.152, "dopants": {"Ag": {"effective_coordination_number": 3.36, "oxygen_bond_angstrom": 2.237, "share_of_its_oxygens_on_Si": 0.71, "share_of_its_oxygens_on_Hf": 0.29}, "Ba": {"effective_coordination_number": 5.21, "oxygen_bond_angstrom": 2.676, "share_of_its_oxygens_on_Si": 0.61, "share_of_its_oxygens_on_Hf": 0.48}}, "Si_O_Si_bridges": 43, "oxygens_on_one_Si": 10, "O_O_bonds": 0}, "structure_from_the_learned_potentials": {"cell_angstrom": [10.5, 10.5, 30.0], "elements": "O O O O O Si Si O Si Si Si Si O O O O O O Si O O O Si O Si Si O Si Si O O O O O O Si O O O O Si O O O O Si Si Si O O O Si Si Si O O O O O O O Si O O O Si O O Si Si O O Hf Hf O Hf Hf O Hf O O O O O Hf O O O O Hf O O Hf Hf Hf Hf Hf O Hf O O Hf Hf O O O O O O O O Hf O O Hf O Hf O O O O O Hf O O Hf O O O O O Hf O O O O Hf O Hf O O O Hf O Ag O Ba Ba O O O Ba Ba O Ba Ag Ba O O", "tags": "111000101010110100111100010011000101110011101011010100111101110001110000212121122211121111122121111122212111222222222221211111122122211121121222111111111111111", "positions_angstrom": [[7.598, 0.388, 10.506], [1.108, 8.161, 9.619], [2.156, 4.404, 13.615], [3.056, 2.138, 5.575], [9.836, 2.84, 7.868], [6.588, 8.017, 8.825], [0.736, 7.021, 16.95], [6.633, 6.939, 7.621], [2.704, 8.241, 9.552], [5.746, 5.693, 7.133], [4.657, 2.12, 11.308], [9.728, 3.36, 6.314], [9.632, 9.476, 10.651], [2.973, 9.087, 13.708], [7.892, 8.933, 8.67], [1.179, 4.954, 11.166], [4.562, 0.267, 6.743], [6.863, 2.815, 7.808], [8.526, 4.78, 12.252], [1.05, 2.541, 12.287], [7.577, 0.422, 13.375], [6.406, 7.232, 10.229], [1.737, 2.535, 6.409], [1.404, 1.349, 7.485], [3.181, 6.99, 6.988], [10.382, 5.415, 10.268], [0.522, 5.616, 8.817], [4.098, 9.515, 7.609], [0.076, 8.208, 10.848], [3.236, 8.417, 11.083], [2.936, 9.624, 8.761], [5.341, 8.984, 8.498], [10.031, 4.957, 6.439], [5.426, 0.762, 11.846], [1.696, 6.51, 6.587], [1.667, 1.517, 11.174], [4.372, 3.09, 12.581], [1.258, 8.124, 15.935], [3.284, 7.019, 8.623], [5.412, 4.876, 8.494], [2.312, 9.084, 12.263], [0.622, 1.602, 9.958], [7.552, 3.716, 12.899], [1.871, 3.975, 7.177], [2.941, 2.005, 14.595], [6.883, 3.196, 6.213], [3.472, 3.376, 13.914], [0.933, 4.146, 12.545], [3.531, 8.483, 6.486], [1.762, 0.084, 11.9], [0.426, 2.668, 5.453], [6.524, 7.262, 11.877], [5.512, 3.273, 8.608], [0.095, 1.511, 8.441], [9.128, 4.466, 10.715], [0.892, 8.248, 12.261], [9.782, 6.839, 10.73], [4.355, 4.195, 14.972], [6.562, 4.777, 6.084], [6.827, 8.868, 12.108], [3.176, 1.84, 10.695], [8.629, 10.086, 9.524], [9.449, 0.382, 8.343], [4.343, 6.039, 6.408], [8.344, 2.953, 5.606], [6.943, 10.487, 11.977], [5.526, 2.821, 10.154], [10.0, 4.639, 13.141], [0.892, 5.282, 7.279], [4.426, 1.811, 6.366], [4.299, 2.592, 7.789], [5.72, 2.302, 5.518], [7.381, 1.816, 24.117], [0.332, 3.241, 20.393], [2.128, 0.672, 24.536], [8.982, 0.19, 18.875], [3.88, 1.823, 24.116], [5.629, 6.855, 20.848], [5.669, 10.424, 18.875], [2.125, 5.926, 24.544], [0.378, 3.076, 22.538], [9.128, 8.366, 24.486], [7.14, 6.634, 18.815], [0.392, 9.896, 19.02], [3.687, 2.964, 20.469], [5.633, 0.672, 24.54], [0.657, 4.331, 18.8], [7.084, 1.239, 19.561], [3.809, 9.415, 18.807], [7.55, 3.053, 20.251], [8.726, 3.881, 16.378], [0.375, 5.601, 22.73], [3.876, 7.076, 24.114], [2.266, 0.257, 19.108], [9.128, 9.734, 23.007], [5.554, 5.535, 19.374], [0.362, 8.248, 20.381], [5.625, 3.968, 20.836], [8.059, 5.509, 17.242], [2.114, 6.987, 20.655], [9.126, 5.924, 24.547], [0.377, 1.819, 24.117], [5.629, 9.737, 23.011], [9.444, 2.05, 19.572], [5.628, 5.928, 24.543], [2.215, 9.521, 20.889], [5.768, 0.293, 16.91], [2.163, 4.344, 20.893], [7.38, 0.351, 22.719], [5.627, 3.114, 24.491], [9.129, 3.111, 24.499], [2.127, 9.74, 23.008], [2.125, 8.367, 24.48], [0.377, 8.327, 22.527], [7.378, 7.073, 24.116], [0.377, 0.354, 22.721], [9.128, 4.483, 23.024], [7.387, 3.074, 22.538], [5.624, 8.368, 24.486], [4.276, 1.41, 19.372], [3.879, 8.328, 22.528], [7.435, 9.256, 18.715], [2.186, 5.682, 19.091], [3.992, 6.726, 18.834], [9.064, 9.574, 20.827], [7.516, 7.97, 20.39], [9.106, 0.283, 16.911], [7.383, 8.323, 22.53], [3.877, 5.6, 22.731], [1.82, 5.755, 16.88], [3.881, 0.354, 22.724], [5.628, 4.488, 23.022], [2.13, 3.114, 24.491], [1.901, 1.859, 20.312], [9.276, 7.073, 20.415], [3.82, 4.207, 18.877], [0.376, 7.075, 24.113], [9.089, 4.197, 20.927], [3.883, 8.117, 20.433], [9.127, 0.667, 24.537], [2.033, 1.18, 17.375], [7.38, 5.6, 22.73], [2.125, 4.487, 23.02], [3.88, 3.076, 22.534], [4.408, 0.302, 13.945], [7.827, 6.278, 12.288], [7.426, 2.297, 14.97], [1.024, 10.448, 15.357], [6.754, 6.334, 16.11], [6.996, 4.108, 18.631], [0.93, 7.327, 18.553], [7.494, 8.961, 15.927], [0.622, 3.505, 16.404], [5.614, 9.429, 20.785], [4.268, 2.437, 16.901], [6.375, 5.237, 14.236], [3.526, 6.762, 14.832], [9.66, 6.645, 16.764], [5.322, 6.835, 12.831]]}, "structure_after_r2SCAN": {"cell_angstrom": [10.5, 10.5, 30.0], "elements": "O O O O O Si Si O Si Si Si Si O O O O O O Si O O O Si O Si Si O Si Si O O O O O O Si O O O O Si O O O O Si Si Si O O O Si Si Si O O O O O O O Si O O O Si O O Si Si O O Hf Hf O Hf Hf O Hf O O O O O Hf O O O O Hf O O Hf Hf Hf Hf Hf O Hf O O Hf Hf O O O O O O O O Hf O O Hf O Hf O O O O O Hf O O Hf O O O O O Hf O O O O Hf O Hf O O O Hf O Ag O Ba Ba O O O Ba Ba O Ba Ag Ba O O", "tags": "111000101010110100111100010011000101110011101011010100111101110001110000212121122211121111122121111122212111222222222221211111122122211121121222111111111111111", "positions_angstrom": [[7.601, 0.383, 10.48], [1.133, 8.15, 9.644], [1.997, 4.43, 13.457], [3.056, 2.138, 5.575], [9.836, 2.84, 7.868], [6.588, 8.017, 8.825], [0.323, 7.517, 16.574], [6.633, 6.939, 7.621], [2.725, 8.243, 9.56], [5.746, 5.693, 7.133], [4.723, 2.196, 11.392], [9.728, 3.36, 6.314], [9.638, 9.43, 10.65], [3.033, 9.24, 13.697], [7.892, 8.933, 8.67], [1.063, 4.705, 11.021], [4.562, 0.267, 6.743], [6.863, 2.815, 7.808], [8.407, 4.816, 12.141], [0.922, 2.416, 12.331], [7.934, 0.43, 13.259], [6.409, 7.297, 10.251], [1.737, 2.535, 6.409], [1.404, 1.349, 7.485], [3.181, 6.99, 6.988], [10.312, 5.374, 10.218], [0.522, 5.616, 8.817], [4.098, 9.515, 7.609], [0.121, 8.188, 10.887], [3.284, 8.444, 11.079], [2.936, 9.624, 8.761], [5.341, 8.984, 8.498], [10.031, 4.957, 6.439], [5.569, 0.943, 12.042], [1.696, 6.51, 6.587], [1.673, 1.492, 11.186], [4.414, 3.383, 12.459], [0.307, 8.78, 15.569], [3.284, 7.019, 8.623], [5.412, 4.876, 8.494], [2.363, 9.098, 12.262], [0.671, 1.621, 9.939], [7.403, 3.75, 12.724], [1.871, 3.975, 7.177], [3.067, 2.183, 14.388], [6.883, 3.196, 6.213], [3.423, 3.599, 13.732], [0.796, 4.042, 12.447], [3.531, 8.483, 6.486], [1.703, 0.041, 11.866], [0.426, 2.668, 5.453], [6.5, 7.354, 11.891], [5.512, 3.273, 8.608], [0.095, 1.511, 8.441], [8.971, 4.523, 10.593], [0.965, 8.225, 12.286], [9.857, 6.797, 10.814], [4.122, 4.578, 14.794], [6.562, 4.777, 6.084], [6.807, 8.956, 12.188], [3.212, 1.826, 10.862], [8.642, 10.07, 9.526], [9.449, 0.382, 8.343], [4.343, 6.039, 6.408], [8.344, 2.953, 5.606], [7.021, 10.578, 11.998], [5.528, 2.786, 10.132], [9.874, 4.581, 13.034], [0.892, 5.282, 7.279], [4.426, 1.811, 6.366], [4.299, 2.592, 7.789], [5.72, 2.302, 5.518], [7.115, 2.293, 23.714], [0.058, 3.74, 19.978], [1.862, 1.149, 24.134], [8.718, 0.664, 18.481], [3.615, 2.3, 23.714], [5.335, 7.336, 20.453], [5.443, 10.814, 18.481], [1.86, 6.403, 24.142], [0.112, 3.553, 22.135], [8.862, 8.843, 24.083], [6.949, 6.965, 18.51], [0.138, 10.41, 18.65], [3.395, 3.427, 20.08], [5.367, 1.149, 24.137], [0.423, 4.799, 18.365], [6.815, 1.678, 19.11], [3.548, 9.87, 18.368], [7.278, 3.469, 19.896], [8.453, 4.12, 16.106], [0.11, 6.078, 22.327], [3.61, 7.553, 23.711], [2.014, 0.759, 18.688], [8.863, 10.21, 22.605], [5.276, 5.991, 19.01], [0.103, 8.765, 19.987], [5.348, 4.442, 20.463], [7.712, 5.728, 16.92], [1.858, 7.473, 20.232], [8.86, 6.401, 24.144], [0.112, 2.296, 23.714], [5.364, 10.214, 22.609], [9.156, 2.515, 19.23], [5.362, 6.405, 24.141], [1.971, 10.004, 20.489], [5.522, 0.646, 16.476], [1.88, 4.837, 20.495], [7.115, 0.828, 22.316], [5.362, 3.591, 24.089], [8.863, 3.588, 24.097], [1.862, 10.217, 22.605], [1.859, 8.844, 24.077], [0.112, 8.804, 22.124], [7.113, 7.55, 23.714], [0.112, 0.831, 22.319], [8.862, 4.96, 22.622], [7.122, 3.551, 22.135], [5.359, 8.845, 24.083], [4.032, 1.836, 19.05], [3.613, 8.805, 22.125], [7.206, 9.662, 18.336], [1.906, 6.189, 18.674], [3.74, 7.196, 18.399], [8.806, 10.046, 20.435], [7.283, 8.398, 20.004], [8.833, 0.772, 16.541], [7.117, 8.8, 22.127], [3.611, 6.077, 22.328], [1.554, 6.402, 16.446], [3.616, 0.831, 22.321], [5.362, 4.965, 22.619], [1.864, 3.59, 24.089], [1.619, 2.354, 19.897], [9.044, 7.553, 20.081], [3.528, 4.681, 18.496], [0.111, 7.552, 23.711], [8.801, 4.674, 20.51], [3.612, 8.6, 20.025], [8.861, 1.144, 24.135], [1.799, 1.714, 17.001], [7.114, 6.077, 22.328], [1.86, 4.964, 22.618], [3.614, 3.553, 22.132], [4.416, -0.072, 14.854], [7.805, 6.356, 12.281], [7.319, 2.257, 14.839], [0.956, 11.025, 14.787], [6.409, 6.608, 15.81], [6.635, 4.455, 18.262], [0.59, 7.818, 18.169], [7.99, 9.032, 15.39], [0.392, 4.074, 15.942], [5.344, 9.903, 20.372], [4.162, 2.921, 16.656], [6.276, 5.145, 14.056], [3.915, 7.119, 15.038], [9.318, 6.846, 16.47], [5.283, 6.926, 12.803]]}, "run_times": ["melt and quench of 2 cells with the learned potential PET-MAD, 64 runs (159 atoms): 2,078 to 5,082 s each on 4 vCPUs (AMD EPYC, Intel Xeon).", "r²SCAN relaxation, 126 runs (159 atoms): 127 to 819 s each on 16 vCPUs (AMD EPYC, Intel Xeon).", "HSE06 single point, 4 runs (159 atoms): 568 to 1,014 s each on 16 vCPUs (AMD EPYC, Intel Xeon)."]}